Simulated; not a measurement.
{"series": "Planar faults in rock-salt PbS", "what_changes": "the fault or slip", "about": "These values are gathered from the members' own records, and the series may have further members that aren't given here. A pair of members is compared in the methods that have both. The methods disagree on it if two put it in opposite orders, each by more than any stated margin, and it's otherwise too close to tell if one is within that margin. Signs are counted likewise. A percentage is null where the mean size is within the margin. Agreement between methods doesn't show that they're right.", "quantities": [{"quantity": "the fault's energy, in mJ/m²", "methods_and_checks": ["r²SCAN relaxed a member in the DFT code, with plane waves and PAW, and any other functional is a single point on that structure, scaled to its own volume but for HSE06 and TASK. Boundaries of this sort haven't been checked against measurements."], "members": [{"member": "coherent twin boundary through the anions on (1 1 1)", "r2SCAN": 150.0, "HSE06": 152.0, "PBEsol": 148.0, "LDA": 159.0}, {"member": "coherent twin boundary through the cations on (1 1 1)", "r2SCAN": 205.0, "HSE06": 205.0, "PBEsol": 184.0, "LDA": 192.0}], "agreement": {"margin": 2.0, "all methods": {"on_each_member's_sign": {"agree": 2, "disagree": 0}, "on_each_pair's_order": {"agree": 1, "disagree": 0}}, "HSE06 against r2SCAN": {"on_each_member's_sign": {"agree": 2, "disagree": 0}, "on_each_pair's_order": {"agree": 1, "disagree": 0}, "mean_difference": 1.0, "mean_absolute_difference_as_percent_of_the_mean_size": 0.6, "mean_absolute_difference_in_changes_between_members_as_percent_of_their_mean_size": 3.6}, "PBEsol against r2SCAN": {"on_each_member's_sign": {"agree": 2, "disagree": 0}, "on_each_pair's_order": {"agree": 1, "disagree": 0}, "mean_difference": -11.5, "mean_absolute_difference_as_percent_of_the_mean_size": 6.5, "mean_absolute_difference_in_changes_between_members_as_percent_of_their_mean_size": 34.5}, "LDA against r2SCAN": {"on_each_member's_sign": {"agree": 2, "disagree": 0}, "on_each_pair's_order": {"agree": 1, "disagree": 0}, "mean_difference": -2.0, "mean_absolute_difference_as_percent_of_the_mean_size": 6.2, "mean_absolute_difference_in_changes_between_members_as_percent_of_their_mean_size": 40.0}}}, {"quantity": "the narrowing of the gap in the repeated cell, in eV", "methods_and_checks": ["Repeating the fault confines an edge that it doesn't bind, which lessens a narrowing or makes it negative. A lone fault has no such part. r²SCAN relaxed a member in the DFT code, with plane waves and PAW, and any other functional is a single point on that structure, scaled to its own volume but for HSE06 and TASK. Against 12 measured falls of an exciton's energy at stacking faults, HSE06's narrowing had a median error of 23% (0.03 eV). It was within 15% for six of seven faults in 4H-SiC and 78% too large for the (4,1) fault, and 31 to 52% too small in GaN, ZnO and GaAs. Other boundaries' levels weren't checked. Cells half as long again moved five narrowings by 0.02 eV (14%) on average, and more than doubled 3C-SiC's, which is polar."], "members": [{"member": "coherent twin boundary through the anions on (1 1 1)", "HSE06": 0.067, "r2SCAN": 0.056, "TASK": 0.066}, {"member": "coherent twin boundary through the cations on (1 1 1)", "HSE06": -0.021, "r2SCAN": -0.011, "TASK": 0.011}], "agreement": {"margin": 0.01, "all methods": {"on_each_member's_sign": {"agree": 1, "disagree": 1}, "on_each_pair's_order": {"agree": 1, "disagree": 0}}, "r2SCAN against HSE06": {"on_each_member's_sign": {"agree": 2, "disagree": 0}, "on_each_pair's_order": {"agree": 1, "disagree": 0}, "mean_difference": -0.0005, "mean_absolute_difference_as_percent_of_the_mean_size": 23.9, "mean_absolute_difference_in_changes_between_members_as_percent_of_their_mean_size": 23.9}, "TASK against HSE06": {"on_each_member's_sign": {"agree": 1, "disagree": 1}, "on_each_pair's_order": {"agree": 1, "disagree": 0}, "mean_difference": 0.0155, "mean_absolute_difference_as_percent_of_the_mean_size": 37.5, "mean_absolute_difference_in_changes_between_members_as_percent_of_their_mean_size": 37.5}}}]}